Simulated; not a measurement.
{"material": "rutile TiO₂ with 4 Sb for Ti and 1 Ti vacancy in 12 formula units, in the lowest arrangement found, stress-free", "wanted": "its permittivity, soft modes and gap, as a capacitor's dielectric", "series": ["rutile TiO₂ with 4 M for Ti and 1 Ti vacancy in 12 formula units, in the lowest arrangement found, stress-free: M changes", "rutile TiO₂ with n times 4 Sb for Ti and 1 Ti vacancy, in the lowest arrangement found, stress-free: the share changes"], "method": "Plane-wave PAW DFT in VASP 6.6.1 (a patched build, r10), at 0 K and without spin, in a neutral periodic cell, Ti₇Sb₄O₂₄. It has a cutoff of 600 eV, mostly the GW potentials, a correction for Pulay stress, and 8 k-points, moved a quarter of a step off Γ. The learned potential PET-MAD relaxed all 174 distinct arrangements of the added and missing atoms. It then searched for distortions from 222 shaken starts, and PBEsol relaxed its lowest 6 minima and went on from the lowest. The arrangements had two searches, of which the second and longer favoured symmetric ones, and replaced the first only if PBEsol put it 3 meV per formula unit lower. As the cell repeats, its added Sb atoms form endless sheets of sites under 4.7 Å apart. Each functional relaxed the atoms and the lattice itself, and went on downhill wherever a vibration at Γ was unstable, alone or with a strain, whose stiffness was taken from the learned potential. So only distortions with this cell's period were tried. Force constants are by central differences: along all 102 directions in PBEsol, and along the soft and polar ones (16 in r²SCAN+rVV10 and 17 in the LDA) in the others, with PBEsol's between the rest. Optical permittivities and Born charges are by perturbation theory, which VASP doesn't have for meta-GGAs. So each permittivity that is labelled r²SCAN+rVV10 has that functional's structure and forces, but PBEsol's optical part and Born charges on that structure. For fields of 1 MV/cm, the atoms are relaxed at fixed strain under the field's forces on their zero-field Born charges, with the symmetry that the field leaves. Gaps are on a finer mesh through Γ. A hybrid's is for the r²SCAN+rVV10 structure, as PBEsol's gap there plus the hybrid's change from it on a coarse mesh. The dielectric-dependent hybrid is PBE0 with its share of exact exchange set to 1 over PBEsol's mean optical permittivity there.", "definitions": "Permittivities are relative and at fixed strain, for one domain with classical ions at 0 K, and have no part from moving walls, hopping defects or carriers. a, b and c are the conventional axes of the ideal rutile structure, as this cell deforms them. Where it shears them, values along a, b and c are along the three perpendicular directions that lie nearest to them. A mean is a third of the trace. A numerical range is for every force constant being 0.1 eV/Å² stiffer or softer, and a permittivity is given as over a value where a direction that carries a dipole is too flat to resolve. The permittivity between two fields is the change in electric displacement over the change in field, each applied to the relaxed cell. An axis's soft mode is the lowest transverse vibration that gives at least a tenth of the ions' permittivity along it, or else the one that gives most. Where several give about a tenth, a slight change in the forces can change which that is. A negative frequency is an imaginary one. A polar distortion is one that allows a polarisation which the ions on their ideal sites wouldn't, and may be only a dopant's off-centring. Shifts are from the nearest ideal sites, less the anions' mean shift. Their polarisation has no part from the electrons, and includes that of the atoms that move around a dopant or vacancy, which isn't ferroelectricity. Space groups hold within 0.012 Å, and coordinations are Hoppe's effective ones. A cell's framework is the bonds of the cations on Ti's sites, up to 1.3 times each one's mean length. The cell counts as its phase while it keeps most of the ideal framework's bonds, gains few others, and keeps roughly its shape, so it may be tilted, distorted, or rebuilt around a dopant.", "known_errors": ["Against measurements, where the first method is judged by marks that were set beforehand. In these checks alone, a cell with any polar distortion counts as having a 1/ε of 0, since none of the measured crystals is ferroelectric.", "1/ε of rutile, anatase, SnO₂ and GeO₂ at room temperature, in r²SCAN+rVV10, PBEsol and the LDA: 7 values are off by a mean 27%, 31% and 21%, or with signs −23%, −31% and −19% (mark 20%). That misses.", "1/ε of rutile, titanates and BaZrO₃ under 50 K, in r²SCAN+rVV10, PBEsol and the LDA: 6 values are off by a mean 32%, 49% and 31%, or with signs −27%, −49% and −2.7% (mark 20%). That misses.", "1/ε between undoped oxides or their axes, in r²SCAN+rVV10, PBEsol and the LDA: 20 changes are off by 23%, 24% and 26% of their mean size (mark 50%); the sign is right in 20, 20 and 20 of 20 (mark 80%). That passes. Scored again afterwards, with each polar cell's own permittivity: 20 changes are off by 24%, 26% and 26% of their mean size; the sign is right in 20, 19 and 20 of 20.", "1/ε with doping or alloying, in rutile, perovskites and MgO, where Al in rutile has only a sign, in r²SCAN+rVV10, PBEsol and the LDA: 7 changes are off by 132%, 122% and 136% of their mean size (mark 50%); the sign is right in 8, 5 and 7 of 10 (mark 80%). That misses. Scored again afterwards, with each polar cell's own permittivity: 7 changes are off by 62%, 72% and 63% of their mean size; the sign is right in 8, 6 and 7 of 10.", "SrTiO₃'s permittivity between ±1 MV/cm at room temperature, from a fit that is probably extrapolated, and which of two directions in rutile a field lowers more, in r²SCAN+rVV10, PBEsol and the LDA: 1 value is off by 39%, 54% and 17%, or with signs 39%, 54% and 17% (mark 30%); the sign is right in 1, 1 and 1 of 1 (mark 100%). That misses.", "Undoped oxides' soft modes at room temperature, in r²SCAN+rVV10, PBEsol and the LDA: 11 values are off by a mean 17%, 27% and 15%, or with signs −14%, −27% and −9% (mark 15%). That misses.", "Undoped oxides' lattice constants at room temperature, in r²SCAN+rVV10, PBEsol and the LDA: 12 values are off by a mean 0.2%, 0.3% and 1.2%, or with signs −0.2%, −0.3% and −1.2% (mark 0.5%). That passes.", "Undoped oxides' optical permittivity, which for the first method is PBEsol's on its structure, in r²SCAN+rVV10, PBEsol and the LDA: 7 values are off by a mean 15%, 16% and 15%, or with signs 15%, 16% and 15% (mark 10%). That misses.", "Undoped oxides' gaps, mostly optical ones, in HSE06, the dielectric-dependent hybrid, r²SCAN+rVV10, PBEsol and the LDA: 18 values are off by a mean 8%, 6%, 29%, 42% and 40%, or with signs −2.6%, 3.0%, −29%, −42% and −40% (mark 10%); 11 changes are off by 38%, 20%, 38%, 48% and 43% of their mean size (mark 50%); the sign is right in 10, 11, 10, 9 and 10 of 11 (mark 80%). That passes.", "Undoped rutile TiO₂ is much too soft here. Its permittivity in r²SCAN+rVV10 is about 270 along a and 440 along c, against a measured 90 and 167 at room temperature, and 115 and 251 at 4 K (Samara and Peercy). So it probably turns polar too readily with strain or dopants. In PBEsol even the stress-free crystal distorts, by its vibration at (½, ½, ¼), which the real one doesn't.", "A ferroelectric cell's permittivity is that of one frozen domain. So a dopant or strain that makes it more polar can lower it here, and yet raise it at room temperature, by bringing the Curie point nearer. No such permittivity has a check against measurements.", "A finer k-mesh moved a soft mode's force constant by up to 0.1 eV/Å² in rutile, anatase and SrTiO₃, which is about 3% of a permittivity of 100, and 30% of one of 1,000. Equivalent axes can differ by as much. Four cases were repeated whole on finer meshes, which moved their gaps by under 1%.", "In the first 63 repeats in Quantum ESPRESSO, with other potentials, PBEsol's 1/ε differed by a median 3%. Soft crystals differed more: KTaO₃'s permittivity was about 330 here and 2,500 there, and BaO's 109 and 75.", "A doped cell is one arrangement, and not an average over them. So the arrangement, and the cell's shape, can decide the sign of a change, and of a trend with the share.", "The learned potential slightly favours polar forms. Of the first 135 cells that were searched again from another seed, two ended lower, by 1 and 4 meV per formula unit. "], "doubts": ["Some of these results are doubtful; see the notes after them."], "principal_static_permittivities": {"LDA": [40.8, 77.7, 121]}, "its_share_of_the_ions'_permittivity": {"LDA": [0.4, 0.4, 0.68]}, "gap_eV": {"LDA": 1.86, "HSE06": 3.53, "dielectric-dependent hybrid": 3.49}, "dielectric-dependent_hybrid's_share_of_exact_exchange": 0.169, "space_group": {"r²SCAN+rVV10": "Pmm2, whose arrangement is itself polar", "PBEsol": "Pmm2, whose arrangement is itself polar", "LDA": "Pmm2, whose arrangement is itself polar"}, "a_b_c_A": {"LDA": [4.594, 4.594, 2.997]}, "angles_deg": {"LDA": [90.0, 90.0, 89.8]}, "volume_per_formula_unit_A3": {"LDA": 31.63}, "polarisation_of_the_ions'_shifts_by_formal_charges_uC_per_cm2": {"LDA": 6.4}, "changes": {"from": "rutile TiO₂, stress-free", "the gap, in eV": {"LDA": 0.02, "HSE06": 0.13, "dielectric-dependent hybrid": 0.49, "methods_agree_on_the_sign": "no"}}, "notes_on_the_results": {"doubts": ["In r²SCAN+rVV10 and PBEsol a vibration that carries a dipole is so soft that the static permittivity along b (the most polarisable axis in PBEsol) is uncertain by more than 20%.", "The functionals differ more than twofold on the static permittivity along b (the most polarisable axis in PBEsol).", "In r²SCAN+rVV10, PBEsol and the LDA the cell is polar, so its permittivity may be a frozen ferroelectric's, and far from that at room temperature.", "In PBEsol a vibration is so flat that the space group, and the directions of any tilts or polarisation, aren't settled."]}, "run_times": ["a search with the learned potential PET-MAD, 3 runs (35 atoms): 197 to 299 s each on 16 vCPUs (AMD EPYC).", "a search with the learned potential PET-MAD, 3 runs (35 atoms): 182 to 362 s each on 32 vCPUs (AMD EPYC, Intel Xeon).", "PBEsol relaxation in VASP, 22 runs (35 atoms): 190 to 751 s each on 32 vCPUs (AMD EPYC, Intel Xeon).", "PBEsol forces on displaced atoms in VASP, 37 runs (35 atoms): 1,238 to 2,944 s each on 32 vCPUs (AMD EPYC, Intel Xeon).", "r²SCAN+rVV10 relaxation in VASP, 7 runs (35 atoms): 696 to 1,638 s each on 32 vCPUs (AMD EPYC, Intel Xeon).", "PBEsol permittivity and Born charges by perturbation theory in VASP, 5 runs (35 atoms): 1,506 to 3,808 s each on 32 vCPUs (AMD EPYC, Intel Xeon).", "r²SCAN+rVV10 forces on displaced atoms in VASP, 31 runs (35 atoms): 660 to 2,389 s each on 32 vCPUs (AMD EPYC, Intel Xeon).", "r²SCAN+rVV10 relaxation under constant forces in VASP, 4 runs (35 atoms): 949 to 1,647 s each on 32 vCPUs (AMD EPYC).", "r²SCAN+rVV10 levels on a fine mesh in VASP (35 atoms): 804 s on 32 vCPUs (AMD EPYC).", "PBEsol relaxation under constant forces in VASP, 3 runs (35 atoms): 399 to 564 s each on 32 vCPUs (AMD EPYC, Intel Xeon).", "PBEsol levels on a fine mesh in VASP, 4 runs (35 atoms): 290 to 544 s each on 32 vCPUs (AMD EPYC).", "LDA relaxation in VASP, 4 runs (35 atoms): 462 to 1,098 s each on 32 vCPUs (AMD EPYC, Intel Xeon).", "LDA forces on displaced atoms in VASP, 15 runs (35 atoms): 205 to 2,053 s each on 32 vCPUs (AMD EPYC, Intel Xeon).", "LDA permittivity and Born charges by perturbation theory in VASP, 2 runs (35 atoms): 1,386 to 3,483 s each on 32 vCPUs (AMD EPYC, Intel Xeon).", "LDA relaxation under constant forces in VASP, 3 runs (35 atoms): 416 to 928 s each on 32 vCPUs (AMD EPYC).", "LDA levels on a fine mesh in VASP (35 atoms): 247 s on 32 vCPUs (Intel Xeon).", "HSE06 single point in VASP, 3 runs (35 atoms): 970 to 1,560 s each on 32 vCPUs (AMD EPYC, Intel Xeon).", "dielectric-dependent hybrid single point in VASP (35 atoms): 1,789 s on 32 vCPUs (AMD EPYC)."]}